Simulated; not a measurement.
{"formula": "TaFeRu2", "space_group": "Fm-3m", "property": "magnetocrystalline anisotropy and orbital moments", "method": {"name": "r²SCAN with spin–orbit coupling, by second variation with a local stand-in for r²SCAN's exchange–correlation kernel in the spins' response", "program": "dft", "known_error": "We haven't tested its orbital moments against measurements."}, "notes": ["Orbital moments are means over a site's atoms, within atomic spheres, in second variation, and positive where parallel to the atom's spin.", "The finest k-mesh has 729 points, with 45 empty bands and a smearing of 0.1 eV.", "The remaining notes are on the crystal's structure and ground state.", "The magnetic orders were compared without spin–orbit coupling, which is strong on Ru, and can change which is lowest.", "r²SCAN can give a metal moments that are too large, or that the real one lacks, and can choose the wrong order."], "values": {"anisotropy_constant_MJ_per_m3": null, "spin_magnetisation_T": 0.95, "orbital_moments_μB": {"spins along a": {"Fe": 0.074, "Ru": 0.025}}}, "structure": {"cell": {"a": 6.149}, "sites": [["Ta", "4a", 0, 0, 0], ["Fe", "4b", 0.5, 0.5, 0.5], ["Ru", "8c", 0.25, 0.25, 0.25]], "relaxed_in": "r²SCAN", "starting_structure": "a calculated one from the Open Quantum Materials Database"}, "ground_state": {"method": "r²SCAN", "program": "dft", "energy_above_hull_meV_per_atom": 0, "magnetic_order": "ferromagnetic"}, "notes_on_the_results": {"notes": ["Spin–orbit coupling is added to the collinear state by second variation. In r²SCAN the spin moments within atomic spheres are Fe 3.48, Ru 0.70 μB.", "The crystal and its order are cubic, so to second order in the coupling no direction is favoured. The fourth-order constant that is left isn't calculated. In a metal it is usually some hundredths of a MJ/m³, but can be much more where an atom has a large orbital moment."]}, "run_times": {"this_property": ["r²SCAN single point with force-theorem magnetic anisotropy (4 atoms, 9×9×9 k-mesh, spin-polarised): 16 s on 4 vCPUs (AMD EPYC)."]}}